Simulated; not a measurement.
{"formula": "WOF4", "space_group": "I4", "property": "point defect", "of": {"defect": "interstitial H"}, "method": {"name": "HSE06 supercell at one k-point, with the atoms held where r²SCAN+rVV10 left them after a search in PBEsol, and corrected for its size", "program": "VASP 6.6.1, with our DFT code for the band gap and the permittivities, and pydefect 0.10.1 for the correction"}, "notes": ["Charges from +1 to −1 were calculated, in a supercell of 60 atoms whose images lie 9.8 Å apart. There, at one mean-value k-point, away from Γ, VASP relaxed eleven defect structures with PBEsol, and then, with r²SCAN+rVV10, the best at each charge that the defect held. A relaxation stops, often at its first step in the second functional, once it is predicted to gain under 4 meV more in the first or 8 meV in the second, and that gain is counted. One that runs out of steps may have up to 50 meV left. The size correction (after Kumagai and Oba) uses a static permittivity of 4.0 to 5.6 by axis.", "Only its likeliest places were calculated, so a lower one may have been missed. Only the nearest neighbours are listed, so longer bonds may be left out.", "In such a compound of W, HSE06's gap may be too wide as well as too narrow, and the levels' depths err with it.", "The remaining notes are on the crystal's structure and ground state.", "In a wide-gap oxide of Ti, V, Nb, Ta, Mo or W, the gap in r²SCAN+rVV10 is typically 0 to 15% below the measured edge of absorption, by our tests.", "With spin–orbit coupling a gap in r²SCAN+rVV10 is usually too narrow, so it needn't be nearer the real one than the gap without."], "caution": "Some of these results are doubtful; see the notes after them.", "values": {"host_band_gap_eV": 6.28, "stable_charges": [1, 0], "further_charges_may_be_stable": true, "transition_levels": [{"charges": "+1/0", "above_valence_band_eV": 4.83, "below_conduction_band_eV": 1.45}]}, "structure": {"cell": {"a": 6.317, "c": 3.955}, "sites": [["W", "2a", 0, 0, 0], ["O", "2a", 0, 0, 0.4346], ["F", "8c", 0.0857, 0.2746, 0.9186]], "relaxed_in": "r²SCAN+rVV10", "starting_structure": "a calculated one from the Materials Project"}, "ground_state": {"method": "r²SCAN+rVV10", "program": "our DFT code", "energy_above_hull_meV_per_atom": 0, "magnetic_order": "none"}, "notes_on_the_results": {"notes": ["VASP then ran HSE06 on two of the defect's structures and on the perfect cell, with the atoms held. Those are the states that were stable in r²SCAN or might become so, and the hybrid hasn't tested any other charge. The valence-band top is the perfect cell's highest level, moved by r²SCAN's step from its k-point to the true top, and the gap of 6.3 eV is HSE06's by our DFT code. These values leave out spin–orbit coupling, which narrows the ground state's gap by 0.13 eV.", "As the Fermi level rises through the gap, the defect's charge goes from +1 to 0. (+1/0) lies 4.83 eV above the valence-band top and 1.45 eV below the conduction-band bottom. No negative state was found to be stable in the gap (but no starting structure put a second electron into the first one's distortion).", "Counting from the valence-band top, the study from r²SCAN+rVV10's energies, in the same gap, has (+1/0) at 3.93 eV. That study's energy at a charge of 0 isn't plain r²SCAN's, whose self-interaction tends to spread a carrier. The trapped electron's energy is taken from its orbital, as calculated in the same structure without that carrier.", "At a charge of +1, it has 2 F at 1.11 to 1.22 Å. At a charge of 0, with one unpaired electron and 83% of the atoms' spin on one W, it has 1 F at 0.99 Å.", "At a charge of 0, HSE06 leaves a force of 0.7 eV/Å, net of any in the perfect cell, on an atom, so that state might gain up to some tenths of an eV by relaxing. With self-interaction taken out, the study in r²SCAN traps an electron 2.35 eV from the conduction-band bottom, at a charge of 0. Methods can differ by half an eV or more on such a carrier, even on one structure."], "on_the_method": {"known_error": "This sort of defect wasn't checked systematically, but donors' levels deeper than 0.1 eV were 0.3 eV from measured ones on average, and anion vacancies' 0.5 eV."}}, "run_times": {"this_property": ["Our DFT code, r²SCAN single point, 2 runs (6 atoms): 5 s (108 k-points) and 9 s (500 k-points) on 4 vCPUs (AMD EPYC).", "Our DFT code, r²SCAN single point with band energies, 3 runs (6 atoms, 108 k-points): from 6 s (bands at 59 k-points) to 10 s (bands at 113 k-points) on 4 vCPUs (AMD EPYC), summing to 22 s.", "Our DFT code, HSE06 single point with band energies (6 atoms, 81 k-points, bands at 5 k-points): 18 s on 16 vCPUs (AMD EPYC).", "Our DFT code, r²SCAN single point with band energies (6 atoms, 360 k-points, bands at 4 k-points): 7 s on 4 vCPUs (AMD EPYC).", "Our DFT code, r²SCAN DFPT Γ-point phonons, permittivity and Born charges with their ground state (6 atoms, 108 k-points, further k-points of its own for the field's response): 46 s on 4 vCPUs (Intel Xeon Platinum 8223CL).", "pydefect, finite-size charge corrections, 20 runs: 2 to 4 s each on 4 vCPUs, summing to 48 s.", "Its runs, timed or not, include those on the perfect crystal, and the semilocal search for the defect's structures."]}}